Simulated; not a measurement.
{"title": "First ligand exchange, on 4H-SiC(0001), with one OH on each top Si atom: Hf(NMe₂)₄ binds at O–H and loses NMe₂ as HNMe₂", "sort": "first ligand exchange", "process": "Steps of this sort occur in a precursor's half-cycle of atomic layer deposition. These molecules and this surface are one of many combinations that were calculated for comparison, and need not be a working process.", "equation": "O–H* + Hf(NMe₂)₄ → O–Hf(NMe₂)₃* + HNMe₂", "notation": "A star marks what is bound to the surface. NMe₂ is dimethylamido.", "surface": "4H-SiC(0001), with one OH on each top Si atom", "molecules": ["Hf(NMe₂)₄, tetrakis(dimethylamido)hafnium (TDMAH)", "HNMe₂, dimethylamine"], "series": [{"series": "on several surfaces: Hf(NMe₂)₄ binds at X–H and loses NMe₂ as HNMe₂", "what_changes": "the surface", "here": "4H-SiC(0001), with one OH on each top Si atom"}, {"series": "on 4H-SiC(0001), with one OH on each top Si atom: M(NMe₂)₄ binds at O–H and loses NMe₂ as HNMe₂", "what_changes": "the central atom M", "here": "Hf"}, {"series": "on 4H-SiC(0001), with one OH on each top Si atom: HfL₄ binds at O–H and loses L as HL", "what_changes": "the ligand L", "here": "NMe₂"}], "method": {"slab": "The slab was cut from the bulk crystal, with 4 bilayers and an H-capped back. The lowest bilayer and its H are held. The best arrangements from annealing with the learned potential PET-MAD-S were at most 0.01 eV lower in DFT. The cell has r²SCAN+rVV10's own lattice constants. The full, ordered layer is an idealised ending. It ends on a hexagonally stacked bilayer, which is one of this polytype's two sorts of terrace. For this record DFT relaxed all but the 36 held atoms of the slab's 132 (Si₄₈C₄₈H₂₄O₁₂), in a periodic cell of 10.65 by 10.65 Å at 120° (0.98 nm²) that is 32.5 Å high.", "dft": "Plane-wave PAW DFT in our DFT code, with a cutoff of 540 eV (around which the plane waves fade out), the Γ point alone, Gaussian smearing of 0.01 eV and a dipole correction. Each gas is one molecule in a box, at the same cutoff. Structures were converged on r²SCAN+rVV10's own forces, to 0.03 eV/Å unless a doubt says otherwise, by our optimiser, in which a learned potential only chooses the next point. Each energy is then a single point with a search for lower electronic states, magnetic ones included. The values in HSE06-D3(BJ), rev-vdW-DF2, RPBE and ωB97M-V are such single points on r²SCAN+rVV10's structures, and not those methods' own minima or saddles. RPBE has no dispersion term, so can put a state that dispersion binds, as it does a large adsorbed molecule, far too high.", "search": "Paths were searched with the potential PET-MAD (PET-MAD-S 1.6, learned from r²SCAN without spin), with D3(BJ) added. From 12 choices of reacting atoms it relaxed 270 poses with the bonds half made, tried to climb from 35 of them to saddles, and drove the bonds from 20 other starts, and found 34 paths, repeats included. The choices were of these sorts: at an OH bonded to one Si, with that group's own hydrogen; at an OH bonded to one Si, with the proton of a neighbour, an OH bonded to one Si; at an OH bonded to one Si, with that group's own hydrogen, from a start that also touches an OH bonded to one Si. A second learned potential made 188 further searches for saddles and relaxed 200 poses of the adsorbed gas. 9 of the lowest paths were then tried in DFT. The record gives one that runs downhill from the gas if there is one, and otherwise the lowest, preferring those without side reactions. Each saddle has a negative curvature in DFT, and was followed down on both sides. A lower path, or another reaction altogether, may exist. Any barrier between the gas and the path's start wasn't searched for in DFT.", "zero_point_terms": "They are harmonic, from the vibrations of 18 atoms at and around the reacting bonds, with all the others held. Each is for r²SCAN+rVV10's own states, and needn't suit a method whose value is between others. None is given for a value whose free molecule isn't wholly among those atoms.", "warnings": "The optimiser's points go through the program's interface for dynamics, which can warn of a trajectory's energy whenever the search jumps to an unrelated structure. A real change of electronic state at a given structure shows against its single point, and is then listed as a doubt."}, "known_errors": ["This sort of step missed our check against measurements. Against 4 measured apparent activation energies, of silanes with silica's OH and of water with Al–CH₃, with zero-point terms added, r²SCAN+rVV10 was off by 0.27 eV on average (31% of their mean size), and too low in 2. On the same structures the error was 0.26 eV (30%) in HSE06-D3(BJ), 0.28 eV (33%) in rev-vdW-DF2, 0.48 eV (56%) in RPBE. Of 5 differences over 0.3 eV between those cases, r²SCAN+rVV10 had the right sign in 3, and was off by 0.45 eV (55%) on average. One reference was measured in supercritical CO₂, and one is our slope through two measured rates. No barrier of a metal precursor, or on a nitride, was checked. As a rough test of energies, one molecule's ligand exchanges in r²SCAN+rVV10 released this share of a whole cycle's measured heat, which includes the film's condensation: 72% for Al₂O₃.", "In 97 random steps of this kind, searched with one potential, a second search with twice the tries found a path more than 0.1 eV lower, or one with no barrier, in 16, where barriers averaged 0.9 eV. Three slower ones hadn't ended, and neither search can find a mechanism that wasn't among its routes.", "On our structures, mostly of non-metals, VASP's single points repeated 133 of r²SCAN+rVV10's barriers to 0.008 eV on average (1% of their mean size), and 159 reaction energies to 0.012 eV (1%). A finer k-mesh moved such values by under 0.01 eV on average (under 1%), and by 0.17 eV at most.", "Energies are electronic ones, extrapolated to no smearing, with no zero-point, thermal or entropy terms and no spin–orbit coupling. They hold for this slab and coverage, and the slab's size wasn't varied for this case."], "doubts": ["Some of these results are doubtful; see the notes after them."], "reacting_bonds": {"site_and_mechanism": "at an OH bonded to one Si, with that group's own hydrogen", "bonds_to_form": ["H114–N135", "Hf133–O113"], "bonds_to_break": ["O113–H114"], "bonds_free_to_break_or_stay": ["Hf133–N135"]}, "outcome": "One saddle was found on the path.", "values": [{"quantity": "barrier", "definition": "The energy of the saddle less that of the adsorbed complex. The path itself starts 0.05 eV above the latter, and no barrier between those two was calculated.", "eV": {"r²SCAN+rVV10": 0.15, "HSE06-D3(BJ)": 0.2, "rev-vdW-DF2": 0.18, "RPBE": 0.47, "ωB97M-V": 0.21}, "agreement": "The slab's 4 methods with dispersion span 0.06 eV, or 40% of r²SCAN+rVV10's value.", "zero_point_term_to_add_eV": {"r²SCAN+rVV10": -0.08}}, {"quantity": "saddle's energy from the gas", "definition": "The energy of the saddle less that of the reactants apart. It's negative where the saddle lies below the gas's level.", "eV": {"r²SCAN+rVV10": -0.74, "HSE06-D3(BJ)": -0.65, "rev-vdW-DF2": -0.5, "RPBE": 1.88, "ωB97M-V": -0.71}, "agreement": "The slab's 4 methods with dispersion agree on the sign, and span 0.24 eV, or 32% of r²SCAN+rVV10's value. RPBE, without dispersion, has the opposite sign to r²SCAN+rVV10."}, {"quantity": "reverse barrier, with further reactions", "definition": "The energy of the saddle less that of the path's end. It isn't that of the equation as written, since other bonds have changed too (in the path's end, H120–N144 formed).", "eV": {"r²SCAN+rVV10": 1.2, "HSE06-D3(BJ)": 1.21, "rev-vdW-DF2": 1.07, "RPBE": 0.52, "ωB97M-V": 1.44}, "agreement": "The slab's 4 methods with dispersion span 0.37 eV, or 31% of r²SCAN+rVV10's value.", "zero_point_term_to_add_eV": {"r²SCAN+rVV10": -0.24}}, {"quantity": "largest rise", "definition": "Each method's own largest rise from one state to a later one, between the reactants and the products, among the states that it calculated. In r²SCAN+rVV10 it's from the adsorbed complex to the saddle.", "eV": {"r²SCAN+rVV10": 0.15, "HSE06-D3(BJ)": 0.2, "rev-vdW-DF2": 0.18, "RPBE": 1.88, "ωB97M-V": 0.21}, "agreement": "The slab's 4 methods with dispersion span 0.06 eV, or 40% of r²SCAN+rVV10's value.", "zero_point_term_to_add_eV": {"r²SCAN+rVV10": -0.08}}, {"quantity": "adsorption energy", "definition": "The energy of the adsorbed complex less that of the reactants apart. It's negative where the gas binds, before it reacts. Only places near the reacting sites were searched.", "eV": {"r²SCAN+rVV10": -0.9, "HSE06-D3(BJ)": -0.85, "rev-vdW-DF2": -0.68, "RPBE": 1.42, "ωB97M-V": -0.92}, "agreement": "The slab's 4 methods with dispersion agree on the sign, and span 0.24 eV, or 27% of r²SCAN+rVV10's value. RPBE, without dispersion, has the opposite sign to r²SCAN+rVV10."}, {"quantity": "reaction energy, with further reactions", "definition": "The energy of the products apart less that of the reactants apart. It's negative where the step releases energy. The surface after was relaxed from this path's end, and may not be in its lowest form. It isn't that of the equation as written, since other bonds have changed too (in the surface after the step, H120–N144 formed).", "eV": {"r²SCAN+rVV10": -2.41, "HSE06-D3(BJ)": -2.42, "rev-vdW-DF2": -2.12, "RPBE": -0.4, "ωB97M-V": -2.59}, "agreement": "The slab's 4 methods with dispersion agree on the sign, and span 0.47 eV, or 20% of r²SCAN+rVV10's value. RPBE, without dispersion, has the same sign as r²SCAN+rVV10."}, {"quantity": "reaction energy to the lowest product found", "definition": "The same equation's energy, to the lowest product of a separate search over sites and conformers, which a learned potential proposed and DFT relaxed. No path to that product was calculated. This case's series take this value. Its route or site, before it relaxed: at an OH bonded to one Si, with that group's own hydrogen. In it O113 is bonded to Si87 and Hf133; Hf133 is bonded to O113, N135, N162, N153, O123, O131 and C161.", "eV": {"r²SCAN+rVV10": -2.05, "HSE06-D3(BJ)": -2.03, "rev-vdW-DF2": -1.74, "RPBE": 0.01, "ωB97M-V": -2.19}, "agreement": "The slab's 4 methods with dispersion agree on the sign, and span 0.45 eV, or 22% of r²SCAN+rVV10's value."}, {"quantity": "reaction energy before anything leaves, with further reactions", "definition": "The energy of the path's end less that of the reactants apart. It isn't that of the equation as written, since other bonds have changed too (in the path's end, H120–N144 formed).", "eV": {"r²SCAN+rVV10": -1.95, "HSE06-D3(BJ)": -1.85, "rev-vdW-DF2": -1.57, "RPBE": 1.36, "ωB97M-V": -2.14}, "agreement": "The slab's 4 methods with dispersion agree on the sign, and span 0.57 eV, or 29% of r²SCAN+rVV10's value. RPBE, without dispersion, has the opposite sign to r²SCAN+rVV10."}, {"quantity": "desorption energy of what leaves, with further reactions", "definition": "The energy of the products apart less that of the path's end. It includes the surface's relaxation afterwards, and no barrier to it was searched for. It isn't that of the equation as written, since other bonds have changed too (in the surface after the step, H120–N144 formed; in the path's end, H120–N144 formed).", "eV": {"r²SCAN+rVV10": -0.46, "HSE06-D3(BJ)": -0.57, "rev-vdW-DF2": -0.55, "RPBE": -1.76, "ωB97M-V": -0.45}, "agreement": "The slab's 4 methods with dispersion agree on the sign, and span 0.12 eV, or 26% of r²SCAN+rVV10's value. RPBE, without dispersion, has the same sign as r²SCAN+rVV10.", "zero_point_term_to_add_eV": {"r²SCAN+rVV10": -0.11}}], "rate_constants": {"about": "log₁₀ of rates in s⁻¹ over one saddle at one site, by harmonic transition-state theory. Each takes its method's energies, and r²SCAN+rVV10's quantum vibrations of the atoms that the zero-point terms cover, with those under 50 cm⁻¹ raised to that. The spread is that of the methods with dispersion. It isn't the whole error, since tunnelling, other paths, anharmonic motion and the other atoms' entropy are left out. None is given where a barrier is too low for the theory, or from a molecule that the method binds by under 3kT. They haven't been checked against measurements, and aren't rates of growth or etching.", "tables": [{"of": "From the adsorbed complex over the saddle. The molecule can desorb instead, so this doesn't rank gases by how readily they react.", "rates": [{"celsius": 100, "log10_per_second": {"r²SCAN+rVV10": 11.5, "HSE06-D3(BJ)": 10.8, "rev-vdW-DF2": 11.1, "RPBE": null, "ωB97M-V": 10.6}, "spread_in_decades": 0.9}, {"celsius": 200, "log10_per_second": {"r²SCAN+rVV10": 11.7, "HSE06-D3(BJ)": 11.1, "rev-vdW-DF2": 11.4, "RPBE": null, "ωB97M-V": 11.0}, "spread_in_decades": 0.7}, {"celsius": 300, "log10_per_second": {"r²SCAN+rVV10": 11.8, "HSE06-D3(BJ)": 11.4, "rev-vdW-DF2": 11.6, "RPBE": null, "ωB97M-V": 11.3}, "spread_in_decades": 0.5}, {"celsius": 400, "log10_per_second": {"r²SCAN+rVV10": 11.9, "HSE06-D3(BJ)": 11.5, "rev-vdW-DF2": 11.7, "RPBE": null, "ωB97M-V": 11.5}, "spread_in_decades": 0.4}]}]}, "states": {"about": "All of these are r²SCAN+rVV10's, unless a key names another method. An atom's number is its place in the cell, and a bonded neighbour is any atom within about 1.3 times the sum of the covalent radii, which at a saddle can be a mere contact. Energies count from the surface before the step, with any arriving gas far away. An imaginary wavenumber is from DFT's curvature along a direction that the optimiser's model gave, so its size is a lower limit. Stiff vibrations are the harmonic ones above 1300 cm⁻¹, of the atoms around the reacting bonds alone. A slab's gap and edges are those of the whole thin slab at its k-points, surface states and underside included, so they aren't the material's own. Where a molecule has no bound empty level, its LUMO is a state of its box. The dipole is the whole cell's, and is positive where its positive end is on top.", "in_order": [{"state": "the surface before the step", "is": "a minimum", "lengths_Å": {"O113–H114": 0.97}, "stiff_vibrations_per_cm": [3679, 3681], "bonded_neighbours_Å": {"O113": "H114 0.97, Si87 1.65", "H114": "O113 0.97"}, "bader_charges_e": {"O113": -1.46, "H114": 0.63}, "gap_eV": {"r²SCAN+rVV10": 2.78, "HSE06-D3(BJ)": 3.37}, "band_edges_from_the_vacuum_eV": {"r²SCAN+rVV10": {"highest_filled": -5.78, "lowest_empty": -3.0}, "HSE06-D3(BJ)": {"highest_filled": -6.28, "lowest_empty": -2.91}}, "dipole_e_Å": -0.86}, {"state": "the arriving gas", "is": "a molecule of HfC₈H₂₄N₄", "lengths_Å": {"Hf133–N135": 2.03}, "bonded_neighbours_Å": {"Hf133": "N135 2.03, N153 2.03, N162 2.04, N144 2.04", "N135": "C136 1.44, C134 1.45, Hf133 2.03"}, "bader_charges_e": {"Hf133": 2.4, "N135": -1.27}, "homo_lumo_gap_eV": {"r²SCAN+rVV10": 4.44, "HSE06-D3(BJ)": 4.79}}, {"state": "the adsorbed complex", "is": "a minimum off the path, the lowest that was found with the gas whole, which may lie at another site", "energy_eV": -0.9, "lengths_Å": {"Hf133–N135": 2.11, "N135–H114": 1.65, "Hf133–O123": 2.85}, "bonded_neighbours_Å": {"H114": "O113 1.02", "O123": "H124 0.98, Si92 1.67", "Hf133": "N162 2.04, N144 2.04, N153 2.06, N135 2.11, C154 2.81", "N135": "C136 1.46, C134 1.46, Hf133 2.11"}, "bader_charges_e": {"H114": 0.63, "O123": -1.48, "Hf133": 2.42, "N135": -1.24, "sum over the atoms from the gas": 0.15}, "gap_eV": {"r²SCAN+rVV10": 2.02, "HSE06-D3(BJ)": 2.69}, "dipole_e_Å": -0.63}, {"state": "the path's start", "is": "a minimum", "energy_eV": -0.84, "lengths_Å": {"H114–N135": 1.96, "Hf133–O113": 3.36, "O113–H114": 0.99, "Hf133–N135": 2.07}}, {"state": "the saddle", "is": "a saddle", "energy_eV": -0.74, "lengths_Å": {"H114–N135": 1.35, "Hf133–O113": 3.12, "O113–H114": 1.17, "Hf133–N135": 2.15}, "angles_deg": {"O113–H114–N135": 154, "Hf133–N135–H114": 93, "H114–O113–Hf133": 53, "N135–Hf133–O113": 52}, "imaginary_wavenumber_per_cm": 717, "bonded_neighbours_Å": {"O113": "H114 1.17, Si87 1.62", "H114": "O113 1.17, N135 1.35", "Hf133": "N162 2.04, N153 2.04, N144 2.07, N135 2.15, C143 2.84", "N135": "H114 1.35, C134 1.46, C136 1.47, Hf133 2.15"}, "bader_charges_e": {"O113": -1.53, "H114": 0.59, "Hf133": 2.44, "N135": -1.23}, "gap_eV": {"r²SCAN+rVV10": 2.45, "HSE06-D3(BJ)": 3.14}, "dipole_e_Å": -0.44}, {"state": "the path's end", "is": "a minimum", "energy_eV": -1.95, "lengths_Å": {"H114–N135": 1.03, "Hf133–O113": 2.16, "O113–H114": 2.52, "Hf133–N135": 2.31}, "bonded_neighbours_Å": {"O113": "Si87 1.63, Hf133 2.16", "H114": "N135 1.03", "Hf133": "N153 2.08, N162 2.13, N144 2.25, N135 2.31, O113 2.16, O115 2.50, O131 2.65", "N135": "H114 1.03, C134 1.47, C136 1.48, Hf133 2.31"}, "bader_charges_e": {"O113": -1.55, "H114": 0.48, "Hf133": 2.59, "N135": -1.15}, "gap_eV": {"r²SCAN+rVV10": 2.13, "HSE06-D3(BJ)": 2.84}, "dipole_e_Å": -0.49, "other_bonds_since_the_reactants": "O115–Hf133, H120–N144 and O131–Hf133 formed, and O119–H120 parted"}, {"state": "the surface after the step", "is": "a minimum", "lengths_Å": {"Hf133–O113": 2.03}, "stiff_vibrations_per_cm": [1325, 1520, 2893], "bonded_neighbours_Å": {"O113": "Si87 1.62, Hf133 2.03", "Hf133": "O113 2.03, O131 2.28, O115 2.38, N162 2.03, N153 2.07, N144 2.29"}, "bader_charges_e": {"O113": -1.53, "Hf133": 2.59}, "gap_eV": {"r²SCAN+rVV10": 2.3, "HSE06-D3(BJ)": 3.0}, "band_edges_from_the_vacuum_eV": {"r²SCAN+rVV10": {"highest_filled": -4.79, "lowest_empty": -2.49}, "HSE06-D3(BJ)": {"highest_filled": -5.4, "lowest_empty": -2.4}}, "dipole_e_Å": -0.58, "other_bonds_since_the_reactants": "O115–Hf133, H120–N144 and O131–Hf133 formed, and O119–H120 parted"}, {"state": "the leaving gas", "is": "a molecule of C₂H₇N", "lengths_Å": {"H114–N135": 1.01}, "bonded_neighbours_Å": {"H114": "N135 1.01", "N135": "H114 1.01, C134 1.45, C136 1.45"}, "bader_charges_e": {"H114": 0.34, "N135": -1.03}, "homo_lumo_gap_eV": {"r²SCAN+rVV10": 5.15, "HSE06-D3(BJ)": 5.6}}]}, "structures": {"about": "Positions in Å of the reacting groups and the atoms that hold them, with the vacuum along +z. The slab is periodic in its plane, so two bonded atoms may be printed a cell apart. The minima and saddles are r²SCAN+rVV10's.", "the path's start": "Si87 -5.31 9.21 15.29; O113 -5.11 9.16 16.93; H114 -5.87 9.07 17.56; O115 -5.26 12.30 16.95; H120 -3.07 10.88 17.63; O131 -7.95 10.85 16.92; Hf133 -5.43 10.91 19.78; C134 -7.76 8.74 19.72; N135 -6.37 9.10 19.45; C136 -5.51 7.97 19.76; H137 -7.97 7.72 19.37; H138 -7.99 8.78 20.79; H139 -8.44 9.41 19.19; H140 -5.66 7.60 20.79; H141 -4.45 8.24 19.67; H142 -5.67 7.14 19.07; C143 -2.95 12.28 19.72; N144 -3.38 10.92 19.40; C145 -2.32 9.99 19.74; H146 -2.14 12.61 19.05; H147 -3.76 13.00 19.57; H148 -2.61 12.37 20.76; H149 -2.58 8.97 19.44; H150 -2.09 9.99 20.81; H151 -1.40 10.25 19.21; C152 -7.96 12.33 19.91; N153 -6.56 12.60 19.61; C154 -6.29 14.02 19.70; H155 -8.14 11.25 20.01; H156 -8.62 12.69 19.12; H157 -8.27 12.80 20.86; H158 -5.30 14.26 19.33; H159 -7.02 14.60 19.11; H160 -6.37 14.39 20.74; C161 -5.92 11.86 22.74; N162 -5.34 10.92 21.81; C163 -4.61 9.89 22.52; H164 -6.45 12.66 22.22; H165 -6.63 11.37 23.43; H166 -5.15 12.33 23.37; H167 -4.14 9.19 21.83; H168 -3.82 10.32 23.15; H169 -5.27 9.31 23.19", "the saddle": "Si87 -5.31 9.22 15.34; O113 -5.14 9.20 16.95; H114 -5.90 9.07 17.83; O115 -5.32 12.29 16.98; H120 -3.04 11.00 17.61; O131 -7.97 10.85 16.93; Hf133 -5.44 11.03 19.46; C134 -7.66 8.79 19.52; N135 -6.29 9.08 19.13; C136 -5.41 8.04 19.67; H137 -7.89 7.73 19.35; H138 -7.81 9.00 20.59; H139 -8.36 9.38 18.93; H140 -5.55 7.91 20.75; H141 -4.36 8.28 19.49; H142 -5.60 7.09 19.16; C143 -3.02 12.50 19.69; N144 -3.38 11.13 19.32; C145 -2.30 10.23 19.68; H146 -2.16 12.86 19.11; H147 -3.84 13.19 19.47; H148 -2.79 12.58 20.76; H149 -2.52 9.20 19.37; H150 -2.10 10.24 20.76; H151 -1.37 10.52 19.17; C152 -8.07 12.34 19.69; N153 -6.67 12.67 19.48; C154 -6.44 14.08 19.73; H155 -8.23 11.26 19.69; H156 -8.71 12.77 18.91; H157 -8.43 12.71 20.66; H158 -5.43 14.38 19.43; H159 -7.15 14.70 19.16; H160 -6.56 14.33 20.79; C161 -6.21 11.68 22.46; N162 -5.45 10.90 21.50; C163 -4.55 10.03 22.22; H164 -6.87 12.39 21.96; H165 -6.83 11.03 23.09; H166 -5.55 12.24 23.13; H167 -3.95 9.41 21.55; H168 -3.85 10.60 22.86; H169 -5.10 9.35 22.89", "the path's end": "Si87 -5.32 9.27 15.43; O113 -5.38 9.48 17.05; H114 -7.53 8.63 18.02; O115 -5.42 12.34 16.97; H120 -3.35 11.00 18.00; O131 -7.94 10.81 16.96; Hf133 -5.99 10.67 18.74; C134 -8.48 8.78 19.78; N135 -7.23 8.75 18.99; C136 -6.52 7.48 19.26; H137 -8.91 7.77 19.84; H138 -8.28 9.15 20.78; H139 -9.21 9.41 19.28; H140 -6.45 7.30 20.33; H141 -5.53 7.50 18.81; H142 -7.08 6.66 18.80; C143 -3.39 12.22 19.65; N144 -3.77 10.98 18.97; C145 -3.05 9.85 19.60; H146 -2.29 12.33 19.66; H147 -3.80 13.07 19.12; H148 -3.76 12.22 20.67; H149 -3.42 8.90 19.21; H150 -3.19 9.88 20.67; H151 -1.98 9.93 19.37; C152 -8.30 12.33 19.66; N153 -6.92 12.46 19.23; C154 -6.48 13.82 19.47; H155 -8.65 11.30 19.57; H156 -8.98 12.96 19.05; H157 -8.44 12.61 20.71; H158 -5.53 14.03 18.97; H159 -7.20 14.55 19.09; H160 -6.34 14.03 20.54; C161 -6.13 11.35 21.88; N162 -5.84 10.38 20.84; C163 -5.39 9.19 21.55; H164 -6.44 12.31 21.46; H165 -6.94 11.00 22.55; H166 -5.26 11.53 22.53; H167 -4.94 8.45 20.90; H168 -4.63 9.45 22.31; H169 -6.22 8.70 22.11"}, "notes_on_the_results": {"doubts": ["The products apart lie below the path's end, so the surface or the molecule has rearranged, and the desorption energy is no plain binding energy.", "By the path's end, H120–N144 formed, and O119–H120 parted too. The equation doesn't show that, and the energies include it.", "Another proposed path, which might be lower, came to nothing in DFT. It reacted in another way first.", "One of the potential's lowest adsorbed complexes reacted as DFT relaxed it, by this step or another, so there may be a way with no barrier, or a deeper well before the saddle."]}, "run_times": ["search for the step's paths with the learned potential PET-MAD and D3(BJ) (169 atoms): 12,500 s on 16 vCPUs (AMD EPYC).", "first guesses at the step's saddles with the learned potential PET-MAD and D3(BJ) (169 atoms): 1,632 s on 16 vCPUs (AMD EPYC).", "searches for saddles and their ends with a learned potential, and not DFT, 3 runs (169 atoms): 52 to 624 s each on one shared H100.", "turning groups about their bonds, with no energies: 4 s on 4 vCPUs (AMD EPYC).", "relaxations with a learned potential, and not DFT, 2 runs (159 to 169 atoms): 47 to 65 s each on one shared H100.", "checks of the proposed structures with the learned potential PET-MAD and D3(BJ), 2 runs (169 atoms): 101 to 489 s each on 8 vCPUs (AMD EPYC, Intel Xeon).", "r²SCAN+rVV10 relaxation in our DFT code, with the learned potential PET-MAD choosing the steps, 10 runs (132 to 169 atoms): 43 to 233 s each on 16 vCPUs (AMD EPYC, Intel Xeon).", "r²SCAN+rVV10 single point in our DFT code, with a search for lower electronic states, 13 runs (132 to 169 atoms): 46 to 129 s each on 16 vCPUs (AMD EPYC).", "r²SCAN+rVV10 relaxation of a molecule in our DFT code, with the learned potential PET-MAD choosing the steps (37 atoms): 97 s on 16 vCPUs (AMD EPYC).", "r²SCAN+rVV10 single point of a molecule in our DFT code, with a search for lower electronic states (37 atoms): 53 s on 16 vCPUs (AMD EPYC).", "r²SCAN+rVV10 search for saddles and their ends in our DFT code, with the learned potential PET-MAD choosing the steps (169 atoms): 2,970 s on 16 vCPUs (AMD EPYC).", "search for the lowest product with the learned potential PET-MAD and D3(BJ) (169 atoms): 790 s on 16 vCPUs (Intel Xeon).", "r²SCAN+rVV10 relaxation of a molecule in our DFT code, with the learned potential PET-MAD choosing the steps, 2 runs (10 atoms): 21 to 26 s each on 8 vCPUs (AMD EPYC).", "r²SCAN+rVV10 single point of a molecule in our DFT code, with a search for lower electronic states, 2 runs (10 atoms): 19 to 43 s each on 8 vCPUs (AMD EPYC, Intel Xeon).", "rev-vdW-DF2 single point in our DFT code, with a search for lower electronic states, 2 runs (132 to 159 atoms): 40 to 84 s each on 16 vCPUs (AMD EPYC).", "RPBE single point in our DFT code, with a search for lower electronic states, 2 runs (132 to 159 atoms): 20 to 25 s each on 16 vCPUs (AMD EPYC).", "HSE06-D3(BJ) single point in our DFT code, with a search for lower electronic states, 2 runs (132 to 159 atoms): 13 to 14 s each on one H200.", "ωB97M-V single point in our DFT code, with a search for lower electronic states, 2 runs (132 to 159 atoms): 20 to 21 s each on one H200.", "rev-vdW-DF2 single point of a molecule in our DFT code, with a search for lower electronic states (37 atoms): 39 s on 16 vCPUs (AMD EPYC).", "RPBE single point of a molecule in our DFT code, with a search for lower electronic states (37 atoms): 22 s on 16 vCPUs (AMD EPYC).", "HSE06-D3(BJ) single point of a molecule in our DFT code, with a search for lower electronic states (37 atoms): 14 s on one H200.", "ωB97M-V single point of a molecule in our DFT code, with a search for lower electronic states (37 atoms): 29 s on one H200.", "rev-vdW-DF2 single point of a molecule in our DFT code, with a search for lower electronic states (10 atoms): 38 s on 8 vCPUs (Intel Xeon).", "RPBE single point of a molecule in our DFT code, with a search for lower electronic states (10 atoms): 18 s on 8 vCPUs (Intel Xeon).", "HSE06-D3(BJ) single point of a molecule in our DFT code, with a search for lower electronic states (10 atoms): 16 s on 8 vCPUs (AMD EPYC).", "ωB97M-V single point of a molecule in our DFT code, with a search for lower electronic states (10 atoms): 40 s on 8 vCPUs (AMD EPYC).", "rev-vdW-DF2 single points on 4 structures in our DFT code, with a search for lower electronic states (169 atoms): 194 s on 16 vCPUs (AMD EPYC).", "RPBE single points on 4 structures in our DFT code, with a search for lower electronic states (169 atoms): 301 s on 16 vCPUs (Intel Xeon).", "HSE06-D3(BJ) single points on 4 structures in our DFT code, with a search for lower electronic states (169 atoms): 46 s on one H200.", "ωB97M-V single points on 4 structures in our DFT code, with a search for lower electronic states (169 atoms): 84 s on one H200.", "r²SCAN+rVV10 force constants by finite differences in our DFT code, 6 runs (37 to 169 atoms): 362 to 1,351 s each on 16 vCPUs (AMD EPYC, Intel Xeon).", "r²SCAN+rVV10 force constants by finite differences in our DFT code (10 atoms): 149 s on 8 vCPUs (AMD EPYC)."]}